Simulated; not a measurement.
{"formula": "AlF3", "space_group": "R-3c", "property": "point defect", "of": {"defect": "interstitial Li"}, "method": {"name": "DD-RSH-CAM supercell at one k-point, with the atoms relaxed from where r²SCAN left them after a search in PBEsol, and corrected for its size, with r²SCAN's changes of energy in a larger supercell of 152 atoms", "program": "VASP 6.6.1, with our DFT code for the band gap and the permittivities, and pydefect 0.10.1 for the correction", "known_error": "This sort of defect wasn't checked systematically, but donors' levels deeper than 0.1 eV were 0.4 eV from measured ones on average, and anion vacancies' 0.2 eV; those tests had no larger supercell and no relaxation in the hybrid."}, "notes": ["Charges from +1 to −1 were calculated, in a supercell of 64 atoms whose images lie 9.8 Å apart. There, at one mean-value k-point, away from Γ, VASP relaxed nine defect structures with PBEsol, and then, with r²SCAN, the best at each charge that the defect held. A relaxation stops, often at its first step in the second functional, once it is predicted to gain under 4 meV more in the first or 8 meV in the second, and that gain is counted. One that runs out of steps may have up to 50 meV left. The size correction (after Kumagai and Oba) uses a static permittivity of 4.7 to 4.9 by axis.", "Only the nearest neighbours are listed, so longer bonds may be left out.", "In our tests on seven alkali halides, DD-RSH-CAM's gap was within 0.45 eV of the measured one in five, and 0.8 and 1.3 eV too wide in the two fluorides. So this gap may be too wide, and levels may lie nearer one edge or both than is given.", "The remaining notes are on the crystal's structure and ground state.", "The gap of a halide in r²SCAN is typically 25 to 35% too narrow, by our tests."], "caution": "Some of these results are doubtful; see the notes after them.", "structure": {"cell": {"a": 4.884, "c": 12.482}, "sites": [["Al", "6b", 0, 0, 0], ["F", "18e", 0.4136, 0, 0.25]], "relaxed_in": "r²SCAN", "starting_structure": "a measured one from the Crystallography Open Database"}, "values": {"host_band_gap_eV": 15.63, "stable_charges": [1, 0], "further_charges_may_be_stable": true, "transition_levels": [{"charges": "+1/0", "above_valence_band_eV": null, "below_conduction_band_eV": null}]}, "ground_state": {"method": "r²SCAN", "program": "our DFT code", "energy_above_hull_meV_per_atom": 0, "magnetic_order": "none"}, "notes_on_the_results": {"notes": ["VASP then relaxed the perfect cell and three of the defect's structures in DD-RSH-CAM, on the same lattice. The perfect cell's atoms moved by up to 0.13 Å, which gained 0.80 eV, and the defect's structures were given the same moves beforehand. The valence-band top is the perfect cell's highest level, moved by r²SCAN's step from its k-point to the true top. The gap of 15.63 eV is DD-RSH-CAM's by our DFT code on r²SCAN's structure, plus the 0.14 eV by which relaxing widened it at the cell's k-point. DD-RSH-CAM's share of exact exchange falls from 100% at short range to 52% at long range, which is the inverse of the crystal's electronic permittivity, and is half way between at 0.3 Å.", "With r²SCAN, VASP also relaxed the states that are stable or nearly so in a larger supercell, of 152 atoms whose images lie 12.5 Å apart, and corrected them likewise. That changed their energies by 0.00 eV at +1. DD-RSH-CAM wasn't run in that cell, and its energies at those charges are given the same changes.", "As the Fermi level rises through the gap, the defect's charge goes from +1 to 0. (+1/0) isn't settled: at a charge of 0, the search for a trapped electron found only one that has at most a quarter of its orbital on any one atom, and whose depth this method can't give. Such a carrier can still be a small polaron that one atom shares with its neighbours. By r²SCAN or r²SCAN+rVV10, with the self-interaction taken out, most that we examined had over two thirds of their orbital on seven atoms. It isn't known whether the defect can turn negative.", "Counting from the valence-band top, the study from r²SCAN's energies, in HSE06's gap of 10.5 eV, has (+1/0) not settled.", "At a charge of +1, it has 6 F at 2.08 to 2.14 Å.", "In DD-RSH-CAM some of the charge is in a band at a charge of 0 and −1, so those are left out.", "The defect's own relaxation in DD-RSH-CAM gained 0.02 eV at +1.", "These further numbers aren't settled. States at a charge of 0 and −1 aren't counted, since some of the charge is in a band. If they are counted, then by DD-RSH-CAM's own states, at +1, 0 and −1, (+1/0) lies 1.10 eV below the conduction-band bottom, and (0/−1) lies 0.50 eV below the conduction-band bottom. The energy of an electron in a wide orbital depends on the cell. At its one k-point, the perfect crystal's lowest empty level lies 0.50 eV above the conduction-band bottom, and the electron gains up to 1.03 eV by exchange with itself."]}, "run_times": {"this_property": ["Our DFT code, r²SCAN DFPT permittivity and Born charges with their ground state (8 atoms, 5×5×5 k-mesh, 5×5×5 k-mesh for the density and further k-points of its own for the field's response): 6 s on 4 vCPUs (AMD EPYC).", "Our DFT code, RPA@r²SCAN dielectric matrix at one q-point with its ground state (8 atoms, 9 k-points, 772 empty bands, 150 eV screening cutoff): 7 s on 4 vCPUs (AMD EPYC).", "Our DFT code, DD-RSH-CAM single point (8 atoms, 4×4×4 k-mesh): 6 s on 16 vCPUs (AMD EPYC).", "Our DFT code, DD-RSH-CAM's screened stand-in single point with band energies (8 atoms, 4×4×4 k-mesh, bands at 1 k-point): 11 s on 16 vCPUs (AMD EPYC).", "Our DFT code, r²SCAN single point (8 atoms, 5×5×5 k-mesh): 4 s on 4 vCPUs (AMD EPYC).", "Our DFT code, HSE06 single point with band energies (8 atoms, 4×4×4 k-mesh, bands at 1 k-point): 8 s on 16 vCPUs (AMD EPYC).", "Our DFT code, r²SCAN single point with band energies (8 atoms, 6×6×6 k-mesh, bands at 4 k-points): 4 s on 4 vCPUs (AMD EPYC).", "Our DFT code, r²SCAN DFPT Γ-point phonons, permittivity and Born charges with their ground state (8 atoms, 5×5×5 k-mesh, 5×5×5 k-mesh for the density and further k-points of its own for the field's response): 8 s on 16 vCPUs (AMD EPYC).", "pydefect, finite-size charge corrections, 20 runs: 2 to 3 s each on 4 vCPUs, summing to 44 s.", "Its runs, timed or not, include those on the perfect crystal, and the semilocal search for the defect's structures."]}}